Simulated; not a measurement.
{"series": "Responses to fields and strains: Hf0.5Zr0.5O2 with 4 X on cation sites and 2 anion vacancies, in a cell of 32 formula units, as a (111) film at 0% strain", "what_changes": "the element X", "about": "These values are gathered from the members' own records, and the series may have further members that aren't given here. A pair of members is compared in the methods that have both. The methods disagree on it if two put it in opposite orders, each by more than any stated margin, and it's otherwise too close to tell if one is within that margin. Signs are counted likewise. A percentage is null where the mean size is within the margin. Agreement between methods doesn't show that they're right.", "quantities": [{"quantity": "the polar phase's static permittivity normal to the film", "methods_and_checks": ["DFT, for one domain at 0 K, from structures that the learned potential PET-MAD proposed. Each functional has its own relaxations. Against measurements, the static permittivity of stress-free cells in r²SCAN+rVV10 had errors of −31 to +145% (8 values) in HfO2 and its alloys and −11 to +27% (6 values) in ZrO2 and its alloys."], "members": [{"member": "Al", "note": "In r²SCAN+rVV10 the polar cell lies 25% of the way from the pure phase to the tetragonal phase, so its piezoelectric constants can be far from an undistorted one's. Of two searches for the stress-free polar phase, before any neutral vacancy was added, the less distorted cell was kept, which lay 25% of the way to another phase or variant. The other, at 27%, was 28 meV per formula unit lower in r²SCAN+rVV10. The polar phase's ions don't respond linearly to fields of ±1 MV/cm in r²SCAN+rVV10, so its linear values may hold only for much smaller ones. The polar phase's ions don't respond linearly to strains of ±0.5% in r²SCAN+rVV10, so its linear values may hold only for much smaller ones.", "r²SCAN+rVV10": 27.3, "PBEsol": 27.4}, {"member": "Y", "r²SCAN+rVV10": 23.9, "r²SCAN": 24.2, "PBEsol": 25.4, "LDA": 25.9}, {"member": "La", "note": "In LDA the polar cell lies 25% of the way from the pure phase to the antipolar phase, so its piezoelectric constants can be far from an undistorted one's.", "r²SCAN+rVV10": 26.5, "r²SCAN": 27.0, "PBEsol": 27.5, "LDA": 26.4}, {"member": "Gd", "r²SCAN+rVV10": 23.9, "r²SCAN": 24.4, "PBEsol": 25.4, "LDA": 25.2}, {"member": "Ga", "note": "In r²SCAN the polar cell lies 25% of the way from the pure phase to the tetragonal phase, so its piezoelectric constants can be far from an undistorted one's.", "r²SCAN+rVV10": 25.7, "r²SCAN": 26.2, "PBEsol": 27.4, "LDA": 27.8}, {"member": "Sc", "note": "In LDA the polar cell lies 30% of the way from the pure phase to the tetragonal phase, so its piezoelectric constants can be far from an undistorted one's.", "r²SCAN+rVV10": 27.7, "r²SCAN": 26.4, "PBEsol": 28.2, "LDA": 26.8}], "agreement": {"margin": 0.3, "all methods": {"on_each_member's_sign": {"agree": 6, "disagree": 0}, "on_each_pair's_order": {"agree": 9, "disagree": 3, "too_close_to_tell": 3}}, "PBEsol against r²SCAN+rVV10": {"on_each_member's_sign": {"agree": 6, "disagree": 0}, "on_each_pair's_order": {"agree": 11, "disagree": 0, "too_close_to_tell": 4}, "mean_difference": 1.05, "mean_absolute_difference_as_percent_of_the_mean_size": 4.1, "mean_absolute_difference_in_changes_between_members_as_percent_of_their_mean_size": 38.3}, "r²SCAN against r²SCAN+rVV10": {"on_each_member's_sign": {"agree": 5, "disagree": 0}, "on_each_pair's_order": {"agree": 7, "disagree": 1, "too_close_to_tell": 2}, "mean_difference": 0.1, "mean_absolute_difference_as_percent_of_the_mean_size": 2.4, "mean_absolute_difference_in_changes_between_members_as_percent_of_their_mean_size": 37.3}, "LDA against r²SCAN+rVV10": {"on_each_member's_sign": {"agree": 5, "disagree": 0}, "on_each_pair's_order": {"agree": 7, "disagree": 2, "too_close_to_tell": 1}, "mean_difference": 0.88, "mean_absolute_difference_as_percent_of_the_mean_size": 5.0, "mean_absolute_difference_in_changes_between_members_as_percent_of_their_mean_size": 79.4}}}, {"quantity": "the polar phase's e33, in C/m²", "methods_and_checks": ["DFT, for one domain at 0 K, from structures that the learned potential PET-MAD proposed. Each functional has its own relaxations. Signs are for an axis along the polarisation, as counted from the fluorite structure. This quantity wasn't checked against measurements in HfO2 or ZrO2."], "members": [{"member": "Al", "note": "In r²SCAN+rVV10 the polar cell lies 25% of the way from the pure phase to the tetragonal phase, so its piezoelectric constants can be far from an undistorted one's. Of two searches for the stress-free polar phase, before any neutral vacancy was added, the less distorted cell was kept, which lay 25% of the way to another phase or variant. The other, at 27%, was 28 meV per formula unit lower in r²SCAN+rVV10. The polar phase's ions don't respond linearly to fields of ±1 MV/cm in r²SCAN+rVV10, so its linear values may hold only for much smaller ones. The polar phase's ions don't respond linearly to strains of ±0.5% in r²SCAN+rVV10, so its linear values may hold only for much smaller ones.", "PBEsol": -2.78}, {"member": "Y", "r²SCAN": -0.45, "PBEsol": -0.51, "LDA": -0.65}, {"member": "La", "note": "In LDA the polar cell lies 25% of the way from the pure phase to the antipolar phase, so its piezoelectric constants can be far from an undistorted one's.", "r²SCAN": -0.17, "PBEsol": -0.45, "LDA": -0.53}, {"member": "Gd", "r²SCAN": -0.58, "PBEsol": -0.63, "LDA": -0.83}, {"member": "Ga", "note": "In r²SCAN the polar cell lies 25% of the way from the pure phase to the tetragonal phase, so its piezoelectric constants can be far from an undistorted one's.", "r²SCAN": -1.24, "LDA": -1.48}, {"member": "Sc", "note": "In LDA the polar cell lies 30% of the way from the pure phase to the tetragonal phase, so its piezoelectric constants can be far from an undistorted one's.", "r²SCAN": -0.37, "PBEsol": -0.31, "LDA": -0.04}]}, {"quantity": "the polar phase's d33 with its plane clamped, in pm/V", "methods_and_checks": ["DFT, for one domain at 0 K, from structures that the learned potential PET-MAD proposed. Each functional has its own relaxations. Signs are for an axis along the polarisation, as counted from the fluorite structure. This quantity wasn't checked against measurements in HfO2 or ZrO2."], "members": [{"member": "Al", "note": "In r²SCAN+rVV10 the polar cell lies 25% of the way from the pure phase to the tetragonal phase, so its piezoelectric constants can be far from an undistorted one's. Of two searches for the stress-free polar phase, before any neutral vacancy was added, the less distorted cell was kept, which lay 25% of the way to another phase or variant. The other, at 27%, was 28 meV per formula unit lower in r²SCAN+rVV10. The polar phase's ions don't respond linearly to fields of ±1 MV/cm in r²SCAN+rVV10, so its linear values may hold only for much smaller ones. The polar phase's ions don't respond linearly to strains of ±0.5% in r²SCAN+rVV10, so its linear values may hold only for much smaller ones.", "PBEsol": -3.67}, {"member": "Y", "r²SCAN": -0.19, "PBEsol": 0.52, "LDA": 2.88}, {"member": "La", "note": "In LDA the polar cell lies 25% of the way from the pure phase to the antipolar phase, so its piezoelectric constants can be far from an undistorted one's.", "r²SCAN": -2.88, "PBEsol": -1.85, "LDA": -1.42}, {"member": "Gd", "r²SCAN": -0.7, "PBEsol": -0.07, "LDA": 1.48}, {"member": "Ga", "note": "In r²SCAN the polar cell lies 25% of the way from the pure phase to the tetragonal phase, so its piezoelectric constants can be far from an undistorted one's.", "r²SCAN": -3.0, "PBEsol": -2.81, "LDA": -3.01}, {"member": "Sc", "note": "In LDA the polar cell lies 30% of the way from the pure phase to the tetragonal phase, so its piezoelectric constants can be far from an undistorted one's.", "r²SCAN": 0.76, "PBEsol": 1.37, "LDA": 1.85}]}, {"quantity": "the tetragonal phase's static permittivity normal to the film, with its fourfold axis at about 55° to the film's normal", "methods_and_checks": ["DFT, for one domain at 0 K, from structures that the learned potential PET-MAD proposed. Each functional has its own relaxations. Against measurements, the static permittivity of stress-free cells in r²SCAN+rVV10 had errors of −31 to +145% (8 values) in HfO2 and its alloys and −11 to +27% (6 values) in ZrO2 and its alloys."], "members": [{"member": "Al", "note": "In every method the tetragonal cell has distorted with the cell's own period, and only 38% of the Hf and Zr that could have eight bonds keep them. That can halve its permittivity.", "r²SCAN+rVV10": 22.4, "PBEsol": 24.0}, {"member": "Y", "note": "In every method the tetragonal cell has distorted with the cell's own period, and only 29% of the Hf and Zr that could have eight bonds keep them. That can halve its permittivity.", "r²SCAN+rVV10": 25.8, "r²SCAN": 27.0, "PBEsol": 27.6, "LDA": 27.1}, {"member": "La", "note": "In every method the tetragonal cell has distorted with the cell's own period, and only 33 to 43% of the Hf and Zr that could have eight bonds keep them. That can halve its permittivity.", "r²SCAN+rVV10": 27.4, "r²SCAN": 29.3, "PBEsol": 29.5, "LDA": 30.1}, {"member": "Gd", "note": "In r²SCAN+rVV10 it's nearer to the cubic phase than to the tetragonal one. In every method the tetragonal cell has distorted with the cell's own period, and only 48 to 62% of the Hf and Zr that could have eight bonds keep them. That can halve its permittivity.", "r²SCAN+rVV10": 27.0, "r²SCAN": 27.9, "PBEsol": 28.6, "LDA": 26.5}, {"member": "Ga", "note": "In every method the tetragonal cell has distorted with the cell's own period, and only 48 to 52% of the Hf and Zr that could have eight bonds keep them. That can halve its permittivity. The tetragonal phase's ions don't respond linearly to fields of ±1 MV/cm in r²SCAN+rVV10, so its linear values may hold only for much smaller ones.", "r²SCAN+rVV10": 34.6, "r²SCAN": 26.2, "PBEsol": 28.0, "LDA": 33.4}, {"member": "Sc", "r²SCAN+rVV10": 38.0, "r²SCAN": 46.2, "PBEsol": 38.8, "LDA": 36.6}], "agreement": {"margin": 0.4, "all methods": {"on_each_member's_sign": {"agree": 6, "disagree": 0}, "on_each_pair's_order": {"agree": 10, "disagree": 4, "too_close_to_tell": 1}}, "PBEsol against r²SCAN+rVV10": {"on_each_member's_sign": {"agree": 6, "disagree": 0}, "on_each_pair's_order": {"agree": 11, "disagree": 2, "too_close_to_tell": 2}, "mean_difference": 0.217, "mean_absolute_difference_as_percent_of_the_mean_size": 8.3, "mean_absolute_difference_in_changes_between_members_as_percent_of_their_mean_size": 44.4}, "r²SCAN against r²SCAN+rVV10": {"on_each_member's_sign": {"agree": 5, "disagree": 0}, "on_each_pair's_order": {"agree": 6, "disagree": 3, "too_close_to_tell": 1}, "mean_difference": 0.76, "mean_absolute_difference_as_percent_of_the_mean_size": 13.5, "mean_absolute_difference_in_changes_between_members_as_percent_of_their_mean_size": 106.9}, "LDA against r²SCAN+rVV10": {"on_each_member's_sign": {"agree": 5, "disagree": 0}, "on_each_pair's_order": {"agree": 8, "disagree": 1, "too_close_to_tell": 1}, "mean_absolute_difference_as_percent_of_the_mean_size": 4.6, "mean_absolute_difference_in_changes_between_members_as_percent_of_their_mean_size": 33.4}}}, {"quantity": "the monoclinic phase's static permittivity normal to the film, with its long axis (when stress-free) at about 55° to the film's normal, its twofold axis at about 55° to the film's normal and the normal within its acute angle", "methods_and_checks": ["DFT, for one domain at 0 K, from structures that the learned potential PET-MAD proposed. Each functional has its own relaxations. Against measurements, the static permittivity of stress-free cells in r²SCAN+rVV10 had errors of −31 to +145% (8 values) in HfO2 and its alloys and −11 to +27% (6 values) in ZrO2 and its alloys."], "members": [{"member": "Al", "note": "In r²SCAN+rVV10 the monoclinic cell lies 30% of the way from the pure phase to the tetragonal phase, so its permittivity can be far from an undistorted one's.", "r²SCAN+rVV10": 20.7, "PBEsol": 21.0}, {"member": "Ga", "note": "In every method the monoclinic cell lies 27 to 29% of the way from the pure phase to the polar phase, so its permittivity can be far from an undistorted one's.", "r²SCAN+rVV10": 21.4, "r²SCAN": 21.2, "PBEsol": 21.8, "LDA": 21.4}], "agreement": {"margin": 0.2, "all methods": {"on_each_member's_sign": {"agree": 2, "disagree": 0}, "on_each_pair's_order": {"agree": 1, "disagree": 0}}, "PBEsol against r²SCAN+rVV10": {"on_each_member's_sign": {"agree": 2, "disagree": 0}, "on_each_pair's_order": {"agree": 1, "disagree": 0}, "mean_difference": 0.35, "mean_absolute_difference_as_percent_of_the_mean_size": 1.7, "mean_absolute_difference_in_changes_between_members_as_percent_of_their_mean_size": 14.3}}}]}